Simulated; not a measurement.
{"material": "amorphous Si₀.₈Sr₀.₂O₁.₈ on GaN", "family": "amorphous insulators on GaN and silicon carbide", "design": {"channel": "GaN", "host": "Si", "guest": "Sr", "share": 0.2, "nitrogen": 0}, "what": "one periodic stack of amorphous Si₀.₈Sr₀.₂O₁.₈ and GaN(0001), with two interfaces", "formula": "Ga120Sr8H18N120O81Si32", "method": "Quenched from the melt with the learned potential PET-MAD, and partly relaxed in r²SCAN with the channel's inner planes held. The barriers use this stack's line-up, HSE06 edges for the channel, and dielectric-dependent PBE0 edges for the vibrating glass. The channel is two mirrored halves, whose backs are capped with hydrogen and face each other across a gap.", "check_against_measurements": {"summary": "Barriers for holes were compared with 18 photoemission values from three groups, mostly of simple oxides on GaN. A change of insulator within one group's values was 0.63 eV off, against 1.03 eV for predicting no change, but among the metal oxides alone it was hardly better than predicting no change. Barriers for electrons failed the same check (1.6 eV off, no better than no change), and oxynitrides, the interface's own dipole and the other properties are unchecked.", "properties": {"barrier for holes": {"bar": "missed, with an error in a change of 0.63 eV, where 0.5 was allowed and predicting no change gives 1.03", "least_change_taken_as_resolved": "0.65 eV"}}, "failed": {"barrier for electrons": "an error in a change of 1.63 eV, against a bar of 0.50 and 1.60 for predicting no change"}}, "known_limit": "Against 12 measured cases on GaN and SiC, ten of this method's conduction edges were within about 0.8 eV, as often high as low. MgO's was about 3 eV too low, and that of an oxide of Al and Ti 1.5 eV too high. So a change in the barrier for electrons between insulators was no better than predicting none.", "caveats": ["By our own rule, a cell is partly crystallised if its cations' strongest Bragg peak is over half a perfect crystal's. Glassy ones have 0.15 to 0.4 of it, and some lie between.", "The hybrid's gaps of these glasses can miss those of real films by about 2 eV either way. Silica's is 9.9 eV against a measured 8.9 (Afanas'ev and Stesmans, 2000), and MgO's barriers on GaN are 2.3 eV for holes and 0.1 for electrons, against a measured 1.2 and 2.8 (Supardan and colleagues, 2019)."], "against_photoemission": "This very pair wasn't compared. In the check's SiO₂ on GaN, the barrier for holes is within 0.1 eV of the median of 2 series of measurements (whose values span 1.2 eV). This design may miss by another amount.", "quench_ps": 13.8, "partly_crystallised": false, "strongest_bragg_peak_of_the_cations": 0.177, "barriers_ev": {"electrons": 3.626, "holes": 1.413}, "r2scan_gap_at_one_k_point_ev": 1.748, "largest_force_left_ev_angstrom": 0.1, "structure_from_learned_potential": {"lattice_angstrom": [[9.567, 5.524, 0.0], [-9.567, 5.524, 0.0], [0.0, 0.0, 46.303]], "sites_fractional": [["Ga", 0.0028, 0.5047, 0.6076], ["Ga", 0.1673, 0.8352, 0.6067], ["Ga", 0.0004, 0.0038, 0.6072], ["Ga", 0.1662, 0.3392, 0.6095], ["Ga", 0.339, 0.6693, 0.6065], ["Ga", 0.3374, 0.1682, 0.6029], ["Ga", 0.497, 0.4982, 0.605], ["Ga", 0.671, 0.8341, 0.6063], ["Ga", 0.5036, 0.0015, 0.604], ["Ga", 0.6747, 0.333, 0.6029], ["Ga", 0.8234, 0.6593, 0.6069], ["Ga", 0.8297, 0.1634, 0.6041], ["N", 0.1722, 0.671, 0.593], ["N", 0.3337, 0.0006, 0.5907], ["N", 0.1699, 0.1726, 0.594], ["N", 0.3309, 0.4982, 0.5918], ["N", 0.5046, 0.8349, 0.5923], ["N", 0.5054, 0.3362, 0.592], ["N", 0.6613, 0.664, 0.5919], ["N", 0.8359, 0.9994, 0.5904], ["N", 0.6665, 0.1654, 0.5898], ["N", 0.8391, 0.5044, 0.5911], ["N", 0.9952, 0.8309, 0.5947], ["N", 0.9997, 0.3345, 0.5939], ["Ga", 0.1676, 0.6673, 0.5506], ["Ga", 0.3331, 0.9994, 0.5492], ["Ga", 0.166, 0.1679, 0.5506], ["Ga", 0.3324, 0.4994, 0.5501], ["Ga", 0.5009, 0.8331, 0.5501], ["Ga", 0.5011, 0.3344, 0.5494], ["Ga", 0.6661, 0.6667, 0.5499], ["Ga", 0.8334, 0.9994, 0.5494], ["Ga", 0.6667, 0.1661, 0.5487], ["Ga", 0.8353, 0.5016, 0.5496], ["Ga", 0.999, 0.833, 0.5511], ["Ga", 0.0005, 0.334, 0.5508], ["N", 0.0, 0.5, 0.536], ["N", 0.1667, 0.8333, 0.536], ["N", 0.0, 0.0, 0.536], ["N", 0.1667, 0.3333, 0.536], ["N", 0.3333, 0.6667, 0.536], ["N", 0.3333, 0.1667, 0.536], ["N", 0.5, 0.5, 0.536], ["N", 0.6667, 0.8333, 0.536], ["N", 0.5, 0.0, 0.536], ["N", 0.6667, 0.3333, 0.536], ["N", 0.8333, 0.6667, 0.536], ["N", 0.8333, 0.1667, 0.536], ["Ga", 0.0, 0.5, 0.4938], ["Ga", 0.1667, 0.8333, 0.4938], ["Ga", 0.0, 0.0, 0.4938], ["Ga", 0.1667, 0.3333, 0.4938], ["Ga", 0.3333, 0.6667, 0.4938], ["Ga", 0.3333, 0.1667, 0.4938], ["Ga", 0.5, 0.5, 0.4938], ["Ga", 0.6667, 0.8333, 0.4938], ["Ga", 0.5, 0.0, 0.4938], ["Ga", 0.6667, 0.3333, 0.4938], ["Ga", 0.8333, 0.6667, 0.4938], ["Ga", 0.8333, 0.1667, 0.4938], ["N", 0.1667, 0.6667, 0.4799], ["N", 0.3333, 1.0, 0.4799], ["N", 0.1667, 0.1667, 0.4799], ["N", 0.3333, 0.5, 0.4799], ["N", 0.5, 0.8333, 0.4799], ["N", 0.5, 0.3333, 0.4799], ["N", 0.6667, 0.6667, 0.4799], ["N", 0.8333, 1.0, 0.4799], ["N", 0.6667, 0.1667, 0.4799], ["N", 0.8333, 0.5, 0.4799], ["N", 0.0, 0.8333, 0.4799], ["N", 1.0, 0.3333, 0.4799], ["Ga", 0.1667, 0.6667, 0.4377], ["Ga", 0.3333, 1.0, 0.4377], ["Ga", 0.1667, 0.1667, 0.4377], ["Ga", 0.3333, 0.5, 0.4377], ["Ga", 0.5, 0.8333, 0.4377], ["Ga", 0.5, 0.3333, 0.4377], ["Ga", 0.6667, 0.6667, 0.4377], ["Ga", 0.8333, 1.0, 0.4377], ["Ga", 0.6667, 0.1667, 0.4377], ["Ga", 0.8333, 0.5, 0.4377], ["Ga", 0.0, 0.8333, 0.4377], ["Ga", 1.0, 0.3333, 0.4377], ["N", 0.0, 0.5, 0.4239], ["N", 0.1667, 0.8333, 0.4239], ["N", 0.0, 0.0, 0.4239], ["N", 0.1667, 0.3333, 0.4239], ["N", 0.3333, 0.6667, 0.4239], ["N", 0.3333, 0.1667, 0.4239], ["N", 0.5, 0.5, 0.4239], ["N", 0.6667, 0.8333, 0.4239], ["N", 0.5, 0.0, 0.4239], ["N", 0.6667, 0.3333, 0.4239], ["N", 0.8333, 0.6667, 0.4239], ["N", 0.8333, 0.1667, 0.4239], ["Ga", 0.0, 0.5, 0.3816], ["Ga", 0.1667, 0.8333, 0.3816], ["Ga", 0.0, 0.0, 0.3816], ["Ga", 0.1667, 0.3333, 0.3816], ["Ga", 0.3333, 0.6667, 0.3816], ["Ga", 0.3333, 0.1667, 0.3816], ["Ga", 0.5, 0.5, 0.3816], ["Ga", 0.6667, 0.8333, 0.3816], ["Ga", 0.5, 0.0, 0.3816], ["Ga", 0.6667, 0.3333, 0.3816], ["Ga", 0.8333, 0.6667, 0.3816], ["Ga", 0.8333, 0.1667, 0.3816], ["N", 0.1667, 0.6667, 0.3678], ["N", 0.3333, 1.0, 0.3678], ["N", 0.1667, 0.1667, 0.3678], ["N", 0.3333, 0.5, 0.3678], ["N", 0.5, 0.8333, 0.3678], ["N", 0.5, 0.3333, 0.3678], ["N", 0.6667, 0.6667, 0.3678], ["N", 0.8333, 1.0, 0.3678], ["N", 0.6667, 0.1667, 0.3678], ["N", 0.8333, 0.5, 0.3678], ["N", 0.0, 0.8333, 0.3678], ["N", 1.0, 0.3333, 0.3678], ["H", 0.3333, 1.0, 0.3457], ["H", 0.1667, 0.1667, 0.3457], ["H", 0.3333, 0.5, 0.3457], ["H", 0.5, 0.8333, 0.3457], ["H", 0.6667, 0.6667, 0.3457], ["H", 0.6667, 0.1667, 0.3457], ["H", 0.8333, 0.5, 0.3457], ["H", 0.0, 0.8333, 0.3457], ["H", 1.0, 0.3333, 0.3457], ["Ga", 0.0006, 0.5013, 0.9999], ["Ga", 0.17, 0.8352, 0.9976], ["Ga", 0.9933, 0.9962, 0.0001], ["Ga", 0.1543, 0.3237, 0.9998], ["Ga", 0.3385, 0.6538, 0.9987], ["Ga", 0.3327, 0.1669, 0.0046], ["Ga", 0.4913, 0.5071, 0.001], ["Ga", 0.6621, 0.8291, 0.9987], ["Ga", 0.4991, 0.0053, 0.999], ["Ga", 0.6732, 0.3386, 0.0006], ["Ga", 0.8335, 0.67, 0.998], ["Ga", 0.8305, 0.1666, 0.0072], ["N", 0.1745, 0.669, 0.0117], ["N", 0.3328, 0.0012, 0.0143], ["N", 0.1626, 0.1604, 0.0139], ["N", 0.3162, 0.4835, 0.0165], ["N", 0.4973, 0.8343, 0.0114], ["N", 0.5002, 0.3387, 0.0121], ["N", 0.6658, 0.6667, 0.014], ["N", 0.8251, 0.9969, 0.0152], ["N", 0.664, 0.1671, 0.0155], ["N", 0.8364, 0.5071, 0.0135], ["N", 0.0023, 0.8329, 0.013], ["N", 0.9954, 0.3331, 0.0153], ["Ga", 0.1687, 0.6676, 0.0548], ["Ga", 0.3327, 0.9986, 0.0564], ["Ga", 0.1653, 0.166, 0.0564], ["Ga", 0.3309, 0.4983, 0.0572], ["Ga", 0.4999, 0.8335, 0.0549], ["Ga", 0.501, 0.3353, 0.0561], ["Ga", 0.6677, 0.6673, 0.0559], ["Ga", 0.832, 0.9981, 0.0571], ["Ga", 0.6652, 0.1663, 0.0572], ["Ga", 0.8346, 0.5021, 0.0557], ["Ga", 0.0006, 0.8327, 0.0552], ["Ga", 0.0011, 0.3349, 0.0571], ["N", 0.0, 0.5, 0.0699], ["N", 0.1667, 0.8333, 0.0699], ["N", 0.0, 0.0, 0.0699], ["N", 0.1667, 0.3333, 0.0699], ["N", 0.3333, 0.6667, 0.0699], ["N", 0.3333, 0.1667, 0.0699], ["N", 0.5, 0.5, 0.0699], ["N", 0.6667, 0.8333, 0.0699], ["N", 0.5, 0.0, 0.0699], ["N", 0.6667, 0.3333, 0.0699], ["N", 0.8333, 0.6667, 0.0699], ["N", 0.8333, 0.1667, 0.0699], ["Ga", 0.0, 0.5, 0.1122], ["Ga", 0.1667, 0.8333, 0.1122], ["Ga", 0.0, 0.0, 0.1122], ["Ga", 0.1667, 0.3333, 0.1122], ["Ga", 0.3333, 0.6667, 0.1122], ["Ga", 0.3333, 0.1667, 0.1122], ["Ga", 0.5, 0.5, 0.1122], ["Ga", 0.6667, 0.8333, 0.1122], ["Ga", 0.5, 0.0, 0.1122], ["Ga", 0.6667, 0.3333, 0.1122], ["Ga", 0.8333, 0.6667, 0.1122], ["Ga", 0.8333, 0.1667, 0.1122], ["N", 0.1667, 0.6667, 0.126], ["N", 0.3333, 1.0, 0.126], ["N", 0.1667, 0.1667, 0.126], ["N", 0.3333, 0.5, 0.126], ["N", 0.5, 0.8333, 0.126], ["N", 0.5, 0.3333, 0.126], ["N", 0.6667, 0.6667, 0.126], ["N", 0.8333, 1.0, 0.126], ["N", 0.6667, 0.1667, 0.126], ["N", 0.8333, 0.5, 0.126], ["N", 0.0, 0.8333, 0.126], ["N", 1.0, 0.3333, 0.126], ["Ga", 0.1667, 0.6667, 0.1683], ["Ga", 0.3333, 1.0, 0.1683], ["Ga", 0.1667, 0.1667, 0.1683], ["Ga", 0.3333, 0.5, 0.1683], ["Ga", 0.5, 0.8333, 0.1683], ["Ga", 0.5, 0.3333, 0.1683], ["Ga", 0.6667, 0.6667, 0.1683], ["Ga", 0.8333, 1.0, 0.1683], ["Ga", 0.6667, 0.1667, 0.1683], ["Ga", 0.8333, 0.5, 0.1683], ["Ga", 0.0, 0.8333, 0.1683], ["Ga", 1.0, 0.3333, 0.1683], ["N", 0.0, 0.5, 0.1821], ["N", 0.1667, 0.8333, 0.1821], ["N", 0.0, 0.0, 0.1821], ["N", 0.1667, 0.3333, 0.1821], ["N", 0.3333, 0.6667, 0.1821], ["N", 0.3333, 0.1667, 0.1821], ["N", 0.5, 0.5, 0.1821], ["N", 0.6667, 0.8333, 0.1821], ["N", 0.5, 0.0, 0.1821], ["N", 0.6667, 0.3333, 0.1821], ["N", 0.8333, 0.6667, 0.1821], ["N", 0.8333, 0.1667, 0.1821], ["Ga", 0.0, 0.5, 0.2244], ["Ga", 0.1667, 0.8333, 0.2244], ["Ga", 0.0, 0.0, 0.2244], ["Ga", 0.1667, 0.3333, 0.2244], ["Ga", 0.3333, 0.6667, 0.2244], ["Ga", 0.3333, 0.1667, 0.2244], ["Ga", 0.5, 0.5, 0.2244], ["Ga", 0.6667, 0.8333, 0.2244], ["Ga", 0.5, 0.0, 0.2244], ["Ga", 0.6667, 0.3333, 0.2244], ["Ga", 0.8333, 0.6667, 0.2244], ["Ga", 0.8333, 0.1667, 0.2244], ["N", 0.1667, 0.6667, 0.2382], ["N", 0.3333, 1.0, 0.2382], ["N", 0.1667, 0.1667, 0.2382], ["N", 0.3333, 0.5, 0.2382], ["N", 0.5, 0.8333, 0.2382], ["N", 0.5, 0.3333, 0.2382], ["N", 0.6667, 0.6667, 0.2382], ["N", 0.8333, 1.0, 0.2382], ["N", 0.6667, 0.1667, 0.2382], ["N", 0.8333, 0.5, 0.2382], ["N", 0.0, 0.8333, 0.2382], ["N", 1.0, 0.3333, 0.2382], ["H", 0.3333, 1.0, 0.2602], ["H", 0.1667, 0.1667, 0.2602], ["H", 0.3333, 0.5, 0.2602], ["H", 0.5, 0.8333, 0.2602], ["H", 0.6667, 0.6667, 0.2602], ["H", 0.6667, 0.1667, 0.2602], ["H", 0.8333, 0.5, 0.2602], ["H", 0.0, 0.8333, 0.2602], ["H", 1.0, 0.3333, 0.2602], ["Si", 0.3352, 0.0383, 0.7219], ["Si", 0.4247, 0.5876, 0.7889], ["O", 0.7955, 0.7862, 0.8187], ["O", 0.0577, 0.8175, 0.7699], ["O", 0.0903, 0.5664, 0.702], ["O", 0.0285, 0.4923, 0.9625], ["O", 0.0612, 0.8417, 0.9111], ["O", 0.9874, 0.0414, 0.6457], ["O", 0.2011, 0.8644, 0.959], ["O", 0.8967, 0.4541, 0.7451], ["O", 0.4678, 0.2747, 0.9465], ["Si", 0.8173, 0.8307, 0.9467], ["O", 0.8839, 0.0546, 0.8085], ["Si", 0.5097, 0.3454, 0.7465], ["O", 0.1972, 0.8913, 0.6449], ["O", 0.8275, 0.6994, 0.959], ["Si", 0.0436, 0.7007, 0.8956], ["O", 0.1332, 0.0935, 0.7697], ["O", 0.7223, 0.8419, 0.6447], ["O", 0.5706, 0.7546, 0.906], ["O", 0.8769, 0.9788, 0.862], ["O", 0.5232, 0.5291, 0.9279], ["Si", 0.0589, 0.9433, 0.7515], ["O", 0.7452, 0.5954, 0.6438], ["O", 0.6096, 0.1868, 0.9124], ["Si", 0.4033, 0.972, 0.7786], ["O", 0.3588, 0.6738, 0.9347], ["Si", 0.3412, 0.1404, 0.8842], ["Sr", 0.7051, 0.9483, 0.7552], ["O", 0.2523, 0.2149, 0.8177], ["Sr", 0.8318, 0.4832, 0.8326], ["Sr", 0.6836, 0.1535, 0.6863], ["Si", 0.6263, 0.6936, 0.8197], ["O", 0.5527, 0.0071, 0.7883], ["O", 0.2791, 0.8286, 0.7935], ["Si", 0.121, 0.7182, 0.7802], ["O", 0.5464, 0.7563, 0.7992], ["O", 0.1226, 0.472, 0.9124], ["Si", 0.509, 0.7321, 0.8739], ["Sr", 0.6782, 0.07, 0.8325], ["O", 0.0248, 0.55, 0.6456], ["O", 0.6546, 0.7984, 0.9565], ["O", 0.9999, 0.6716, 0.8628], ["O", 0.1695, 0.9816, 0.7243], ["O", 0.8691, 0.2987, 0.9221], ["O", 0.3732, 0.1688, 0.6445], ["Si", 0.4341, 0.3634, 0.9224], ["O", 0.3413, 0.6068, 0.8785], ["O", 0.5419, 0.4828, 0.728], ["O", 0.2897, 0.2557, 0.6886], ["O", 0.32, 0.0369, 0.9107], ["Sr", 0.247, 0.7119, 0.8402], ["O", 0.4556, 0.3027, 0.8914], ["Si", 0.3483, 0.0073, 0.6554], ["O", 0.3831, 0.6592, 0.6445], ["Sr", 0.8071, 0.7716, 0.6958], ["Sr", 0.0562, 0.3201, 0.7916], ["O", 0.9205, 0.3214, 0.6815], ["O", 0.3848, 0.3231, 0.769], ["O", 0.4022, 0.5823, 0.7542], ["Si", 0.7695, 0.3119, 0.7604], ["O", 0.8249, 0.0126, 0.6901], ["O", 0.7295, 0.1778, 0.7402], ["O", 0.5453, 0.5447, 0.8021], ["Si", 0.1243, 0.1933, 0.9363], ["O", 0.5021, 0.0587, 0.962], ["O", 0.4337, 0.4437, 0.6462], ["O", 0.8408, 0.5113, 0.6855], ["O", 0.7155, 0.3347, 0.6413], ["O", 0.5044, 0.855, 0.8571], ["O", 0.5712, 0.3697, 0.6782], ["O", 0.3794, 0.9524, 0.7436], ["O", 0.9126, 0.969, 0.965], ["O", 0.3702, 0.5357, 0.6952], ["O", 0.161, 0.0711, 0.9462], ["O", 0.7809, 0.1058, 0.6413], ["Si", 0.7208, 0.4577, 0.661], ["O", 0.3752, 0.0158, 0.6896], ["Si", 0.5729, 0.2065, 0.9452], ["O", 0.442, 0.5967, 0.9721], ["O", 0.2073, 0.7283, 0.897], ["Si", 0.2847, 0.1792, 0.7854], ["Si", 0.2051, 0.0915, 0.8418], ["O", 0.7738, 0.2769, 0.8655], ["Si", 0.1858, 0.9486, 0.9324], ["O", 0.7071, 0.323, 0.9631], ["Si", 0.9735, 0.4824, 0.6773], ["Si", 0.7551, 0.2132, 0.8973], ["Si", 0.9057, 0.9492, 0.8288], ["Si", 0.8286, 0.0021, 0.6555], ["O", 0.0862, 0.2553, 0.9642], ["O", 0.2721, 0.3196, 0.9246], ["O", 0.6051, 0.7437, 0.7191], ["Si", 0.3359, 0.5146, 0.6606], ["O", 0.9101, 0.909, 0.7403], ["O", 0.6437, 0.3552, 0.7624], ["O", 0.3426, 0.0739, 0.8517], ["O", 0.0067, 0.1379, 0.9114], ["O", 0.9459, 0.5664, 0.9158], ["O", 0.8342, 0.8715, 0.9132], ["Sr", 0.067, 0.2323, 0.6985], ["Si", 0.9856, 0.4553, 0.9295], ["Si", 0.8695, 0.0133, 0.8959], ["O", 0.0416, 0.6115, 0.8056], ["O", 0.0886, 0.38, 0.7414], ["Si", 0.4117, 0.3059, 0.667], ["O", 0.1836, 0.3901, 0.6495], ["O", 0.4831, 0.0051, 0.6433], ["Si", 0.5073, 0.6679, 0.9374], ["O", 0.8162, 0.3014, 0.7935], ["O", 0.4397, 0.2015, 0.7282], ["O", 0.283, 0.527, 0.8063], ["O", 0.584, 0.6672, 0.8534], ["O", 0.0612, 0.9631, 0.8299], ["Si", 0.0573, 0.5047, 0.7351], ["O", 0.1952, 0.14, 0.8745], ["Si", 0.4784, 0.5895, 0.7235], ["O", 0.3604, 0.0887, 0.7883], ["O", 0.1539, 0.647, 0.7534], ["O", 0.7532, 0.063, 0.8955], ["Si", 0.2592, 0.62, 0.9066]]}, "structure_after_r2scan": {"lattice_angstrom": [[9.567, 5.524, 0.0], [-9.567, 5.524, 0.0], [0.0, 0.0, 46.303]], "sites_fractional": [["Ga", 0.0033, 0.5042, 0.6076], ["Ga", 0.1679, 0.8348, 0.6067], ["Ga", 0.0009, 0.0035, 0.6071], ["Ga", 0.1668, 0.3392, 0.6096], ["Ga", 0.3397, 0.6687, 0.6067], ["Ga", 0.3378, 0.1677, 0.603], ["Ga", 0.4973, 0.4975, 0.605], ["Ga", 0.6715, 0.8333, 0.6064], ["Ga", 0.5043, 0.0009, 0.604], ["Ga", 0.6751, 0.3324, 0.603], ["Ga", 0.8242, 0.6587, 0.607], ["Ga", 0.8302, 0.1627, 0.6043], ["N", 0.1729, 0.6706, 0.5931], ["N", 0.3343, 0.0005, 0.5906], ["N", 0.1705, 0.1723, 0.594], ["N", 0.3318, 0.4979, 0.5918], ["N", 0.5051, 0.8342, 0.5923], ["N", 0.5056, 0.3356, 0.592], ["N", 0.6621, 0.6633, 0.592], ["N", 0.8362, 0.9989, 0.5903], ["N", 0.6672, 0.1651, 0.5899], ["N", 0.8394, 0.5039, 0.5911], ["N", 0.9959, 0.8306, 0.5946], ["N", 0.0002, 0.3342, 0.5939], ["Ga", 0.1678, 0.6673, 0.5507], ["Ga", 0.3333, 0.9994, 0.5492], ["Ga", 0.1662, 0.168, 0.5507], ["Ga", 0.3324, 0.4994, 0.5501], ["Ga", 0.501, 0.833, 0.5502], ["Ga", 0.5012, 0.3344, 0.5495], ["Ga", 0.6662, 0.6667, 0.55], ["Ga", 0.8334, 0.9994, 0.5495], ["Ga", 0.6668, 0.1661, 0.5488], ["Ga", 0.8353, 0.5016, 0.5497], ["Ga", 0.999, 0.8328, 0.5512], ["Ga", 0.0006, 0.3339, 0.5509], ["N", 0.0, 0.5, 0.536], ["N", 0.1667, 0.8333, 0.536], ["N", 0.0, 0.0, 0.536], ["N", 0.1667, 0.3333, 0.536], ["N", 0.3333, 0.6667, 0.536], ["N", 0.3333, 0.1667, 0.536], ["N", 0.5, 0.5, 0.536], ["N", 0.6667, 0.8333, 0.536], ["N", 0.5, 0.0, 0.536], ["N", 0.6667, 0.3333, 0.536], ["N", 0.8333, 0.6667, 0.536], ["N", 0.8333, 0.1667, 0.536], ["Ga", 0.0, 0.5, 0.4938], ["Ga", 0.1667, 0.8333, 0.4938], ["Ga", 0.0, 0.0, 0.4938], ["Ga", 0.1667, 0.3333, 0.4938], ["Ga", 0.3333, 0.6667, 0.4938], ["Ga", 0.3333, 0.1667, 0.4938], ["Ga", 0.5, 0.5, 0.4938], ["Ga", 0.6667, 0.8333, 0.4938], ["Ga", 0.5, 0.0, 0.4938], ["Ga", 0.6667, 0.3333, 0.4938], ["Ga", 0.8333, 0.6667, 0.4938], ["Ga", 0.8333, 0.1667, 0.4938], ["N", 0.1667, 0.6667, 0.4799], ["N", 0.3333, 1.0, 0.4799], ["N", 0.1667, 0.1667, 0.4799], ["N", 0.3333, 0.5, 0.4799], ["N", 0.5, 0.8333, 0.4799], ["N", 0.5, 0.3333, 0.4799], ["N", 0.6667, 0.6667, 0.4799], ["N", 0.8333, 1.0, 0.4799], ["N", 0.6667, 0.1667, 0.4799], ["N", 0.8333, 0.5, 0.4799], ["N", 0.0, 0.8333, 0.4799], ["N", 1.0, 0.3333, 0.4799], ["Ga", 0.1667, 0.6667, 0.4377], ["Ga", 0.3333, 1.0, 0.4377], ["Ga", 0.1667, 0.1667, 0.4377], ["Ga", 0.3333, 0.5, 0.4377], ["Ga", 0.5, 0.8333, 0.4377], ["Ga", 0.5, 0.3333, 0.4377], ["Ga", 0.6667, 0.6667, 0.4377], ["Ga", 0.8333, 1.0, 0.4377], ["Ga", 0.6667, 0.1667, 0.4377], ["Ga", 0.8333, 0.5, 0.4377], ["Ga", 0.0, 0.8333, 0.4377], ["Ga", 1.0, 0.3333, 0.4377], ["N", 0.0, 0.5, 0.4239], ["N", 0.1667, 0.8333, 0.4239], ["N", 0.0, 0.0, 0.4239], ["N", 0.1667, 0.3333, 0.4239], ["N", 0.3333, 0.6667, 0.4239], ["N", 0.3333, 0.1667, 0.4239], ["N", 0.5, 0.5, 0.4239], ["N", 0.6667, 0.8333, 0.4239], ["N", 0.5, 0.0, 0.4239], ["N", 0.6667, 0.3333, 0.4239], ["N", 0.8333, 0.6667, 0.4239], ["N", 0.8333, 0.1667, 0.4239], ["Ga", 0.0, 0.5, 0.3816], ["Ga", 0.1667, 0.8333, 0.3816], ["Ga", 0.0, 0.0, 0.3816], ["Ga", 0.1667, 0.3333, 0.3816], ["Ga", 0.3333, 0.6667, 0.3816], ["Ga", 0.3333, 0.1667, 0.3816], ["Ga", 0.5, 0.5, 0.3816], ["Ga", 0.6667, 0.8333, 0.3816], ["Ga", 0.5, 0.0, 0.3816], ["Ga", 0.6667, 0.3333, 0.3816], ["Ga", 0.8333, 0.6667, 0.3816], ["Ga", 0.8333, 0.1667, 0.3816], ["N", 0.1667, 0.6667, 0.3678], ["N", 0.3333, 1.0, 0.3678], ["N", 0.1667, 0.1667, 0.3678], ["N", 0.3333, 0.5, 0.3678], ["N", 0.5, 0.8333, 0.3678], ["N", 0.5, 0.3333, 0.3678], ["N", 0.6667, 0.6667, 0.3678], ["N", 0.8333, 1.0, 0.3678], ["N", 0.6667, 0.1667, 0.3678], ["N", 0.8333, 0.5, 0.3678], ["N", 0.0, 0.8333, 0.3678], ["N", 1.0, 0.3333, 0.3678], ["H", 0.3333, 1.0, 0.3457], ["H", 0.1667, 0.1667, 0.3457], ["H", 0.3333, 0.5, 0.3457], ["H", 0.5, 0.8333, 0.3457], ["H", 0.6667, 0.6667, 0.3457], ["H", 0.6667, 0.1667, 0.3457], ["H", 0.8333, 0.5, 0.3457], ["H", 0.0, 0.8333, 0.3457], ["H", 1.0, 0.3333, 0.3457], ["Ga", 0.0005, 0.5011, 0.9996], ["Ga", 0.1698, 0.8348, 0.9975], ["Ga", 0.9939, 0.9961, 1.0], ["Ga", 0.1543, 0.3238, 0.9998], ["Ga", 0.3378, 0.6537, 0.9983], ["Ga", 0.3322, 0.1665, 0.0034], ["Ga", 0.4912, 0.5071, 0.0008], ["Ga", 0.6618, 0.8288, 0.9986], ["Ga", 0.4986, 0.0053, 0.9989], ["Ga", 0.673, 0.338, 0.0003], ["Ga", 0.8331, 0.6698, 0.9979], ["Ga", 0.8306, 0.1667, 0.0062], ["N", 0.1741, 0.6688, 0.0117], ["N", 0.3324, 0.0013, 0.0142], ["N", 0.1628, 0.1605, 0.0139], ["N", 0.3166, 0.4844, 0.0164], ["N", 0.497, 0.8339, 0.0114], ["N", 0.5001, 0.3384, 0.0119], ["N", 0.6657, 0.6668, 0.0141], ["N", 0.8253, 0.9971, 0.015], ["N", 0.6644, 0.167, 0.0154], ["N", 0.8364, 0.5067, 0.0134], ["N", 0.0022, 0.8326, 0.013], ["N", 0.9954, 0.3331, 0.0152], ["Ga", 0.1686, 0.6676, 0.0546], ["Ga", 0.3326, 0.9989, 0.0562], ["Ga", 0.1656, 0.1661, 0.0563], ["Ga", 0.3308, 0.4983, 0.057], ["Ga", 0.4997, 0.8334, 0.0548], ["Ga", 0.5007, 0.3351, 0.0558], ["Ga", 0.6677, 0.6672, 0.0558], ["Ga", 0.8319, 0.9984, 0.0568], ["Ga", 0.6654, 0.1663, 0.057], ["Ga", 0.8346, 0.5022, 0.0555], ["Ga", 0.0006, 0.8327, 0.0551], ["Ga", 0.0009, 0.3348, 0.0569], ["N", 0.0, 0.5, 0.0699], ["N", 0.1667, 0.8333, 0.0699], ["N", 0.0, 0.0, 0.0699], ["N", 0.1667, 0.3333, 0.0699], ["N", 0.3333, 0.6667, 0.0699], ["N", 0.3333, 0.1667, 0.0699], ["N", 0.5, 0.5, 0.0699], ["N", 0.6667, 0.8333, 0.0699], ["N", 0.5, 0.0, 0.0699], ["N", 0.6667, 0.3333, 0.0699], ["N", 0.8333, 0.6667, 0.0699], ["N", 0.8333, 0.1667, 0.0699], ["Ga", 0.0, 0.5, 0.1122], ["Ga", 0.1667, 0.8333, 0.1122], ["Ga", 0.0, 0.0, 0.1122], ["Ga", 0.1667, 0.3333, 0.1122], ["Ga", 0.3333, 0.6667, 0.1122], ["Ga", 0.3333, 0.1667, 0.1122], ["Ga", 0.5, 0.5, 0.1122], ["Ga", 0.6667, 0.8333, 0.1122], ["Ga", 0.5, 0.0, 0.1122], ["Ga", 0.6667, 0.3333, 0.1122], ["Ga", 0.8333, 0.6667, 0.1122], ["Ga", 0.8333, 0.1667, 0.1122], ["N", 0.1667, 0.6667, 0.126], ["N", 0.3333, 1.0, 0.126], ["N", 0.1667, 0.1667, 0.126], ["N", 0.3333, 0.5, 0.126], ["N", 0.5, 0.8333, 0.126], ["N", 0.5, 0.3333, 0.126], ["N", 0.6667, 0.6667, 0.126], ["N", 0.8333, 1.0, 0.126], ["N", 0.6667, 0.1667, 0.126], ["N", 0.8333, 0.5, 0.126], ["N", 0.0, 0.8333, 0.126], ["N", 1.0, 0.3333, 0.126], ["Ga", 0.1667, 0.6667, 0.1683], ["Ga", 0.3333, 1.0, 0.1683], ["Ga", 0.1667, 0.1667, 0.1683], ["Ga", 0.3333, 0.5, 0.1683], ["Ga", 0.5, 0.8333, 0.1683], ["Ga", 0.5, 0.3333, 0.1683], ["Ga", 0.6667, 0.6667, 0.1683], ["Ga", 0.8333, 1.0, 0.1683], ["Ga", 0.6667, 0.1667, 0.1683], ["Ga", 0.8333, 0.5, 0.1683], ["Ga", 0.0, 0.8333, 0.1683], ["Ga", 1.0, 0.3333, 0.1683], ["N", 0.0, 0.5, 0.1821], ["N", 0.1667, 0.8333, 0.1821], ["N", 0.0, 0.0, 0.1821], ["N", 0.1667, 0.3333, 0.1821], ["N", 0.3333, 0.6667, 0.1821], ["N", 0.3333, 0.1667, 0.1821], ["N", 0.5, 0.5, 0.1821], ["N", 0.6667, 0.8333, 0.1821], ["N", 0.5, 0.0, 0.1821], ["N", 0.6667, 0.3333, 0.1821], ["N", 0.8333, 0.6667, 0.1821], ["N", 0.8333, 0.1667, 0.1821], ["Ga", 0.0, 0.5, 0.2244], ["Ga", 0.1667, 0.8333, 0.2244], ["Ga", 0.0, 0.0, 0.2244], ["Ga", 0.1667, 0.3333, 0.2244], ["Ga", 0.3333, 0.6667, 0.2244], ["Ga", 0.3333, 0.1667, 0.2244], ["Ga", 0.5, 0.5, 0.2244], ["Ga", 0.6667, 0.8333, 0.2244], ["Ga", 0.5, 0.0, 0.2244], ["Ga", 0.6667, 0.3333, 0.2244], ["Ga", 0.8333, 0.6667, 0.2244], ["Ga", 0.8333, 0.1667, 0.2244], ["N", 0.1667, 0.6667, 0.2382], ["N", 0.3333, 1.0, 0.2382], ["N", 0.1667, 0.1667, 0.2382], ["N", 0.3333, 0.5, 0.2382], ["N", 0.5, 0.8333, 0.2382], ["N", 0.5, 0.3333, 0.2382], ["N", 0.6667, 0.6667, 0.2382], ["N", 0.8333, 1.0, 0.2382], ["N", 0.6667, 0.1667, 0.2382], ["N", 0.8333, 0.5, 0.2382], ["N", 0.0, 0.8333, 0.2382], ["N", 1.0, 0.3333, 0.2382], ["H", 0.3333, 1.0, 0.2602], ["H", 0.1667, 0.1667, 0.2602], ["H", 0.3333, 0.5, 0.2602], ["H", 0.5, 0.8333, 0.2602], ["H", 0.6667, 0.6667, 0.2602], ["H", 0.6667, 0.1667, 0.2602], ["H", 0.8333, 0.5, 0.2602], ["H", 0.0, 0.8333, 0.2602], ["H", 1.0, 0.3333, 0.2602], ["Si", 0.3404, 0.0402, 0.7219], ["Si", 0.429, 0.5901, 0.7894], ["O", 0.7991, 0.7851, 0.8193], ["O", 0.0614, 0.8167, 0.7692], ["O", 0.093, 0.5626, 0.7018], ["O", 0.0298, 0.4936, 0.9622], ["O", 0.0615, 0.8435, 0.9111], ["O", 0.9869, 0.0388, 0.6456], ["O", 0.2005, 0.8627, 0.959], ["O", 0.9013, 0.4537, 0.745], ["O", 0.4719, 0.2774, 0.9465], ["Si", 0.8168, 0.8298, 0.9467], ["O", 0.8867, 0.0526, 0.8084], ["Si", 0.5148, 0.3464, 0.7465], ["O", 0.2001, 0.8908, 0.6448], ["O", 0.8258, 0.6977, 0.959], ["Si", 0.0456, 0.7031, 0.8954], ["O", 0.1386, 0.0926, 0.77], ["O", 0.7214, 0.8407, 0.6447], ["O", 0.5714, 0.7581, 0.9064], ["O", 0.8819, 0.9795, 0.8622], ["O", 0.5248, 0.5308, 0.9273], ["Si", 0.0641, 0.9444, 0.7513], ["O", 0.7492, 0.5951, 0.6441], ["O", 0.6112, 0.1852, 0.9124], ["Si", 0.4081, 0.973, 0.7786], ["O", 0.3595, 0.675, 0.935], ["Si", 0.3412, 0.1408, 0.8842], ["Sr", 0.7109, 0.9499, 0.7558], ["O", 0.2572, 0.2173, 0.8177], ["Sr", 0.8372, 0.4847, 0.8318], ["Sr", 0.6853, 0.1514, 0.6869], ["Si", 0.6295, 0.6945, 0.8203], ["O", 0.5575, 0.0074, 0.7881], ["O", 0.2832, 0.8295, 0.7931], ["Si", 0.1261, 0.7187, 0.7796], ["O", 0.5521, 0.7584, 0.7994], ["O", 0.1243, 0.4744, 0.9121], ["Si", 0.5114, 0.737, 0.8741], ["Sr", 0.6842, 0.0733, 0.8317], ["O", 0.0252, 0.5475, 0.6456], ["O", 0.6551, 0.7991, 0.9567], ["O", 0.0048, 0.6746, 0.8625], ["O", 0.1748, 0.9839, 0.7241], ["O", 0.8714, 0.3, 0.9219], ["O", 0.3751, 0.1686, 0.6446], ["Si", 0.4368, 0.3648, 0.9222], ["O", 0.3437, 0.6111, 0.8787], ["O", 0.5463, 0.4837, 0.728], ["O", 0.2918, 0.2552, 0.6888], ["O", 0.3203, 0.0375, 0.9107], ["Sr", 0.2493, 0.7148, 0.8399], ["O", 0.4571, 0.3029, 0.8914], ["Si", 0.3508, 0.0073, 0.6555], ["O", 0.3832, 0.6573, 0.6446], ["Sr", 0.8078, 0.7713, 0.6963], ["Sr", 0.0626, 0.323, 0.7923], ["O", 0.9228, 0.318, 0.6813], ["O", 0.3896, 0.3232, 0.769], ["O", 0.406, 0.5811, 0.7548], ["Si", 0.7741, 0.3118, 0.7605], ["O", 0.8254, 0.011, 0.6902], ["O", 0.7339, 0.1781, 0.7402], ["O", 0.5464, 0.5445, 0.803], ["Si", 0.1268, 0.1934, 0.9365], ["O", 0.502, 0.059, 0.962], ["O", 0.4349, 0.4428, 0.6462], ["O", 0.8425, 0.5068, 0.6858], ["O", 0.7163, 0.3334, 0.6413], ["O", 0.5075, 0.8598, 0.8571], ["O", 0.5732, 0.3698, 0.6782], ["O", 0.3843, 0.9539, 0.7435], ["O", 0.9146, 0.968, 0.9648], ["O", 0.3736, 0.5359, 0.6954], ["O", 0.1648, 0.0725, 0.947], ["O", 0.7818, 0.1046, 0.6414], ["Si", 0.7231, 0.4565, 0.6612], ["O", 0.3789, 0.017, 0.6896], ["Si", 0.5748, 0.2066, 0.945], ["O", 0.4433, 0.5949, 0.9717], ["O", 0.2092, 0.7317, 0.8976], ["Si", 0.2902, 0.1799, 0.7856], ["Si", 0.2081, 0.094, 0.8418], ["O", 0.7755, 0.2774, 0.8655], ["Si", 0.1866, 0.9488, 0.9325], ["O", 0.7096, 0.3218, 0.9631], ["Si", 0.9753, 0.4791, 0.6773], ["Si", 0.757, 0.2127, 0.8972], ["Si", 0.9094, 0.9488, 0.8289], ["Si", 0.8289, 0.0005, 0.6557], ["O", 0.0878, 0.2563, 0.9641], ["O", 0.2743, 0.3193, 0.9246], ["O", 0.6075, 0.744, 0.7196], ["Si", 0.3371, 0.5134, 0.6609], ["O", 0.9161, 0.9117, 0.7399], ["O", 0.6491, 0.3562, 0.7623], ["O", 0.3444, 0.0749, 0.8519], ["O", 0.0097, 0.136, 0.9116], ["O", 0.9471, 0.568, 0.9155], ["O", 0.8337, 0.8698, 0.9132], ["Sr", 0.0685, 0.2292, 0.6992], ["Si", 0.987, 0.4571, 0.9292], ["Si", 0.8719, 0.0126, 0.8959], ["O", 0.046, 0.6123, 0.8051], ["O", 0.092, 0.3782, 0.7416], ["Si", 0.4137, 0.3056, 0.6672], ["O", 0.1852, 0.3887, 0.6495], ["O", 0.4849, 0.0049, 0.6431], ["Si", 0.5079, 0.6685, 0.9373], ["O", 0.8207, 0.3015, 0.7936], ["O", 0.4458, 0.2034, 0.7278], ["O", 0.2871, 0.5327, 0.8066], ["O", 0.5869, 0.6719, 0.854], ["O", 0.0655, 0.964, 0.8298], ["Si", 0.0616, 0.5034, 0.7352], ["O", 0.197, 0.1427, 0.8744], ["Si", 0.4814, 0.5895, 0.7239], ["O", 0.3669, 0.0904, 0.7886], ["O", 0.1592, 0.6466, 0.753], ["O", 0.7569, 0.0635, 0.8956], ["Si", 0.2611, 0.6231, 0.9067]]}, "definitions": "The barrier for holes is the channel's valence edge less the insulator's, and that for electrons is the insulator's conduction edge less the channel's. By our own rule, the glass's valence edge passes over one filled level for every 20 anions, which in oxides usually puts it 0.2 to 0.7 eV under the highest, and with nitrogen can put it further. Its conduction edge passes over up to as many empty levels that are spread over fewer than ten atoms.", "run_times": ["r²SCAN and HSE06 on the channel's crystal (4 atoms): 11 s on 16 vCPUs (Intel Xeon).", "melt, quench and vibrations of the glass with PET-MAD, 6 runs (112 atoms): 2,653 to 2,902 s each on 4 vCPUs (AMD EPYC).", "r²SCAN relaxation of the glass in the DFT code, 6 runs (112 atoms): 242 to 534 s each on 16 vCPUs (AMD EPYC, Intel Xeon).", "levels of the glass in the DFT code, once with HSE06 and twice with dielectric-dependent PBE0, 6 runs (112 atoms): 227 to 497 s each on 16 vCPUs (AMD EPYC, Intel Xeon).", "melt and quench of the insulator on the channel with PET-MAD, 10 runs (289 atoms): 871 to 1,677 s each on 16 vCPUs (AMD EPYC, Intel Xeon).", "r²SCAN relaxation of the stack in the DFT code, 10 runs (379 atoms): 331 to 816 s each on 16 vCPUs (AMD EPYC, Intel Xeon)."]}